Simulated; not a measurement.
{"formula": "CaAgSeI", "space_group": "R-3m", "property": "orbital make-up of the electronic states", "method": {"name": "r²SCAN+rVV10, with Löwdin's projections of the states", "program": "our DFT code", "known_error": "In our tests on 61 crystals, our DFT code and VASP agreed within 0.05 eV on a centre and 1 point on a share nine times in ten, but another choice of orbitals often changes a share by 10 to 60% of itself, and typically moves a centre by 0.1 eV, or by 0.3 for an early metal's d and 0.7 for a metal's p."}, "notes": ["Our DFT code projects the states on free atoms' orbitals, made orthogonal by Löwdin's method, and our own script averages over energy, so counts and shares are approximate.", "A shell's centre is the mean energy of the middle 80% of its filled states, over all its element's atoms, and its marks are the means around their 10% and 90% points. Its count includes its share of the bonds, so a formally empty shell has one too.", "Energies are from the valence-band top, and states are counted down to −12 eV, or −17 for Se 4p and I 5p. A shell may have gaps between its marks, so its centre is a mean and needn't be a level. Weight in a distant band can pull a mark far out, and the centre too.", "The shares of the highest filled and the lowest empty state are means over any states that are degenerate with them. Those within 0.3 eV can differ, since a flatter band nearby can outweigh that state.", "The empty d shell of Ca is projected on for the shares, and not for the counts.", "The d shell of Ca is wide enough to take in part of the neighbours' states, so its weight in the filled states can be too high.", "These states are calculated without spin–orbit coupling, which would split I 5p and Se 4p.", "The remaining notes are on the crystal's structure and ground state.", "r²SCAN+rVV10 puts Cu's and Ag's filled d levels too high, so such a compound's gap is typically 0.6 to 1.1 eV too narrow, and can close."], "caution": "Some of these results are doubtful; see the notes after them.", "structure": {"cell": {"a": 4.351, "c": 42.385}, "sites": [["Ag", "6c", 0, 0, 0.1855], ["Ca", "6c", 0, 0, 0.4175], ["Se", "6c", 0, 0, 0.1212], ["I", "6c", 0, 0, 0.2924]], "relaxed_in": "r²SCAN+rVV10", "starting_structure": "a calculated one from the Alexandria database"}, "values": {"filled_shells": {"Ag 4d": {"electrons_per_atom": 9.9, "centre_eV": -3.36, "lower_mark_eV": -4.4, "upper_mark_eV": -1.6}, "Se 4p": {"electrons_per_atom": 5.2, "centre_eV": -2.39, "lower_mark_eV": null, "upper_mark_eV": -0.4}, "I 5p": {"electrons_per_atom": 5.7, "centre_eV": -1.82, "lower_mark_eV": -2.7, "upper_mark_eV": -1.1}}, "shares_within_0.3_eV_of_the_valence_band_top_percent": {"Se 4p": 58, "Ag 4d": 21, "I 5p": 16, "Ca 3d": 4, "the rest": 2}, "shares_within_0.3_eV_of_the_conduction_band_bottom_percent": {"Se 4p": 18, "I 5p": 8, "Ca 3d": 2, "the rest": 71}, "shares_of_the_highest_filled_state_percent": {"Se 4p": 55, "I 5p": 22, "Ag 4d": 19, "Ca 3d": 1, "the rest": 2}, "shares_of_the_lowest_empty_state_percent": {"Se 4p": 16, "I 5p": 6, "the rest": 78}}, "ground_state": {"method": "r²SCAN+rVV10", "program": "our DFT code", "energy_above_hull_meV_per_atom": 20, "magnetic_order": "none"}, "notes_on_the_results": {"notes": ["Part of Se 4p lies far down, among the s bands, which pull its lower mark down to −4.4 eV, so that isn't given as a value.", "The rest of the states lies in shells that aren't named, such as most elements' outer s, or in no orbital, as between the atoms. At the conduction-band bottom it is so large that the named shells are a poor description. Most metals' empty p shells aren't projected on, so their neighbours' counts and shares take in part of that weight."]}, "run_times": {"this_property": ["Our DFT code, r²SCAN+rVV10 single point with density of states, 2 runs (8 atoms, 7×7×7 k-mesh, 15×15×15 k-mesh for the density of states): 41 to 52 s each on 16 vCPUs (Intel Xeon).", "Of these, the runs added for the analysis of the shells (methods run: r²SCAN+rVV10) used 11 vCPU-minutes.", "Of these, the runs added for the analysis of the band edges (methods run: r²SCAN+rVV10) used 14 vCPU-minutes.", "A calculation may also rest on runs that weren't added for it."]}}